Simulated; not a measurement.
{"formula": "Ag2BiSbTe4", "space_group": "I-4m2", "property": "relaxed structure and formation energy", "method": {"name": "r²SCAN+rVV10", "program": "our DFT code"}, "notes": ["A learned potential took the relaxation's first steps, and DFT finished it. No distortion of lower symmetry was looked for, except any that an order of spins or orbitals brings, so the crystal may be unstable against one.", "The hull is built from a list of measured and predicted phases of these elements, in the same method. Most of those were relaxed by a learned potential and then loosely by DFT, which in a few left the potential's cell as it was.", "In our tests the cohesive energies of 22 transition metals missed by 0.4 eV per atom on average, and a compound carries its elements' errors in proportion.", "Without spin–orbit coupling, which lowers free atoms of Tl, Pb, Bi and Po, the cohesive energy is too high.", "The states at the Fermi level are averaged over about 0.1 eV.", "A label such as Ag1 counts that element's sites, in the structure's order.", "Our list of phases has no other structure of this formula, so none was compared.", "The relaxed crystal is itself among the listed phases, one from the Materials Project.", "r²SCAN+rVV10 puts Cu's and Ag's filled d levels too high, so such a compound's gap is typically 0.6 to 1.1 eV too narrow, and can close."], "structure": {"cell": {"a": 6.103, "c": 12.244}, "sites": [["Ag", "2a", 0, 0, 0], ["Ag", "2c", 0, 0.5, 0.25], ["Bi", "2b", 0, 0, 0.5], ["Sb", "2d", 0, 0.5, 0.75], ["Te", "4e", 0, 0, 0.2442], ["Te", "4f", 0, 0.5, 0.0007]], "relaxed_in": "r²SCAN+rVV10", "before_relaxation": {"source": "a calculated one from the Alexandria database", "space_group": "I-4m2", "cell": {"a": 6.164, "c": 12.405}, "sites": [["Ag", "2a", 0, 0, 0], ["Ag", "2c", 0, 0.5, 0.25], ["Bi", "2b", 0, 0, 0.5], ["Sb", "2d", 0, 0.5, 0.75], ["Te", "4e", 0, 0, 0.2444], ["Te", "4f", 0, 0.5, 0.0002]]}}, "values": {"formation_energy_eV_per_atom": -0.099, "energy_above_hull_meV_per_atom": 57, "cohesive_energy_eV_per_atom": 2.81, "band_gap_eV": 0.0, "states_at_fermi_level_per_eV_per_atom": 0.22, "unenhanced_sommerfeld_coefficient_mJ_per_K2_per_mol_of_atoms": 0.52, "density_g_per_cm3": 7.7, "volume_Å3_per_atom": 28.5, "magnetic_order": "none", "formation_energy_with_spin_orbit_eV_per_atom": -0.08, "band_gap_with_spin_orbit_eV": 0.0, "states_at_fermi_level_with_spin_orbit_per_eV_per_atom": null, "dimensions_of_bonding": 3, "is_polar": false, "nearest_neighbours_Å": {"Ag–Te": 2.99, "Bi–Te": 3.05, "Sb–Te": 3.05}, "neighbours": {"Ag1": "6 Te (2 at 2.99 and 4 at 3.05 Å) [AgTe₆ octahedron]", "Ag2": "6 Te at 3.05 Å [AgTe₆ octahedron]", "Bi": "6 Te (4 at 3.05 and 2 at 3.13 Å) [BiTe₆ octahedron]", "Sb": "6 Te (4 at 3.05 and 2 at 3.07 Å) [SbTe₆ octahedron]", "Te1": "3 Ag (1 at 2.99 and 2 at 3.05 Å), 2 Sb at 3.05 Å and 1 Bi at 3.13 Å", "Te2": "3 Ag at 3.05 Å, 2 Bi at 3.05 Å and 1 Sb at 3.07 Å"}, "lowest_mixture_of_other_formulas": [{"formula": "BiSb3Te6", "space_group": "Cm", "share_of_atoms": 0.417, "formation_energy_eV_per_atom": -0.167, "structure_is_from": "the Materials Project"}, {"formula": "Ag2Te", "space_group": "P2_1/c", "share_of_atoms": 0.375, "formation_energy_eV_per_atom": -0.081, "structure_is_from": "the Materials Project"}, {"formula": "Bi2Te3", "space_group": "R-3m", "share_of_atoms": 0.208, "formation_energy_eV_per_atom": -0.268, "structure_is_from": "the Materials Project"}], "energy_above_that_mixture_meV_per_atom": 57}, "notes_on_the_results": {"notes": ["The values with spin–orbit coupling rest on a further run, with no atom moved. All the others leave it out. In our tests on six compounds, our DFT code and VASP differed by 0.01 eV per atom on average in the coupling's effect on the formation energy. Its states at the Fermi level have no value with spin–orbit coupling, since the further runs, on their own k-points, don't agree well enough with the ground state.", "Through its 6 Te, Ag1 shares edges with 4 Ag, 4 Bi and 4 Sb, and corners with 4 Ag (Ag–Te–Ag 180°) and 2 Bi. Through its 6 Te, Ag2 shares edges with 4 Ag, 4 Bi and 4 Sb, and corners with 4 Ag (Ag–Te–Ag 177°) and 2 Sb. Through its 6 Te, Bi shares edges with 8 Ag and 4 Sb, and corners with 2 Ag and 4 Bi (Bi–Te–Bi 180°). Through its 6 Te, Sb shares edges with 8 Ag and 4 Bi, and corners with 2 Ag and 4 Sb (Sb–Te–Sb 177°).", "The formation energy is relative to fcc Ag, rhombohedral Bi, rhombohedral Sb and trigonal Te.", "No lower state came from starting with parallel or opposed spins. The first, coarse run had moments, which died in the relaxation.", "It has no gap, as the valence and conduction bands overlap, by at least 0.28 eV.", "With spin–orbit coupling it has no gap, as the valence and conduction bands overlap by at least 0.32 eV. Without it there is none, as they overlap by at least 0.28 eV. The two overlaps come from different k-points, so a change in them needn't all be the coupling's."], "on_the_method": {"known_error": "On compounds with a large volume per atom in our tests, it missed measured formation enthalpies by 0.06 eV per atom and volumes by 1.7% on average. Its competing phases and elements may have used any of our builds. Put on one zero, their energies agreed within 0.13 meV per atom in nine of ten, but about one magnetic run in fifty ended in another state."}}, "run_times": {"relaxation_and_ground_state": ["The learned potential PET-MAD, first guess at the structure, which DFT may not use (8 atoms): 9 s on 4 vCPUs (AMD EPYC).", "Our DFT code, r²SCAN+rVV10 single point, 7 runs (8 atoms): from 12 s (147 k-points, light settings) to 35 s (36 k-points, spin-polarised) on 4 vCPUs (Intel Xeon), summing to 2.7 min.", "Our DFT code, r²SCAN+rVV10 single point, 2 runs (16 atoms, 64 k-points, spin-polarised, light settings): 7 to 24 s each on 16 vCPUs.", "Our DFT code, r²SCAN+rVV10 relaxation, 3 runs (8 atoms, 5 steps): from 10 s to 32 s (both of those: 200 k-points, spin-polarised) on 16 vCPUs, summing to 59 s.", "Our DFT code, r²SCAN+rVV10 single point with band energies, 2 runs (8 atoms, 200 k-points): 9 s (bands at 112 k-points) and 43 s (bands at 303 k-points) on 16 vCPUs.", "Our DFT code, r²SCAN+rVV10 single point with band energies, 2 runs (8 atoms, 200 k-points): 42 s (bands at 41 k-points) and 65 s (bands at 26 k-points) on 4 vCPUs (Intel Xeon).", "Our DFT code, r²SCAN+rVV10 single point with density of states (8 atoms, 75 k-points, 600-point k-mesh for the density of states): 24 s on 4 vCPUs (AMD EPYC).", "Our DFT code, r²SCAN+rVV10+SOC single point with density of states (8 atoms, 75 k-points, 600-point k-mesh for the density of states): 98 s on 16 vCPUs (Intel Xeon).", "Our DFT code, r²SCAN+rVV10+SOC single point with band energies (8 atoms, 75 k-points, bands at 12 k-points): 8 s on 16 vCPUs (AMD EPYC).", "Together these used 86 vCPU-minutes."]}}